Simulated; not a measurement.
{"material": "amorphous BeZrO₃ on GaN", "family": "amorphous insulators on GaN and silicon carbide", "design": {"channel": "GaN", "host": "Zr", "guest": "Be", "share": 0.5, "nitrogen": 0}, "what": "band alignment of amorphous BeZrO₃ on GaN(0001)", "method": "The line-up is the mean of 10 stacks in r²SCAN, and the insulator's edges are the median of 6 vibrating cells in dielectric-dependent PBE0. All were quenched with the learned potential PET-MAD. The channel's edges are HSE06's, with spin–orbit coupling. The code is our DFT code, but for the channel's lattice and spin–orbit shift and the permittivity, which are VASP's. The interfaces are abrupt, with no interlayer. A stack has a gap if r²SCAN gives it over 0.3 eV at its one k-point. The others are averaged in, and the barriers are unsound if they are the majority. The optical permittivity is from r²SCAN in VASP.", "check_against_measurements": {"summary": "Barriers for holes were compared with 18 photoemission values from three groups, mostly of simple oxides on GaN. A change of insulator within one group's values was 0.63 eV off, against 1.03 eV for predicting no change, but among the metal oxides alone it was hardly better than predicting no change. Barriers for electrons failed the same check (1.6 eV off, no better than no change), and oxynitrides, the interface's own dipole and the other properties are unchecked.", "properties": {"barrier for holes": {"bar": "missed, with an error in a change of 0.63 eV, where 0.5 was allowed and predicting no change gives 1.03", "least_change_taken_as_resolved": "0.65 eV"}}, "failed": {"barrier for electrons": "an error in a change of 1.63 eV, against a bar of 0.50 and 1.60 for predicting no change"}}, "known_limit": "Against 12 measured cases on GaN and SiC, ten of this method's conduction edges were within about 0.8 eV, as often high as low. MgO's was about 3 eV too low, and that of an oxide of Al and Ti 1.5 eV too high. So a change in the barrier for electrons between insulators was no better than predicting none.", "caveats": ["By our own rule, a cell is partly crystallised if its cations' strongest Bragg peak is over half a perfect crystal's. Glassy ones have 0.15 to 0.4 of it, and some lie between.", "The hybrid's gaps of these glasses can miss those of real films by about 2 eV either way. Silica's is 9.9 eV against a measured 8.9 (Afanas'ev and Stesmans, 2000), and MgO's barriers on GaN are 2.3 eV for holes and 0.1 for electrons, against a measured 1.2 and 2.8 (Supardan and colleagues, 2019)."], "against_photoemission": "This very pair wasn't compared. In the check's ZrO₂ on GaN, the insulator's conduction edge over the channel's valence edge is 0.32 eV below one group's measured value, and the barrier for holes is 0.75 eV above one group's measured value. This design may miss by another amount.", "percent_of_stacks_with_a_gap": 100.0, "channel_gap_ev": 3.154, "values": {"electron_barrier_ev": 1.714, "hole_barrier_ev": 1.187, "insulator_gap_ev": 6.055, "density_g_cm3": 4.418, "optical_permittivity": 3.886}, "standard_errors_of_sampling": {"electron_barrier_ev": 0.064, "hole_barrier_ev": 0.078, "insulator_gap_ev": 0.053, "density_g_cm3": 0.04, "optical_permittivity": 0.033}, "partly_crystallised_but_counted_with_the_rest": {"stacks": "0 of 10", "cells_of_the_glass": "0 of 6"}, "definitions": "The barrier for holes is the channel's valence edge less the insulator's, and that for electrons is the insulator's conduction edge less the channel's. By our own rule, the glass's valence edge passes over one filled level for every 20 anions, which in oxides usually puts it 0.2 to 0.7 eV under the highest, and with nitrogen can put it further. Its conduction edge passes over up to as many empty levels that are spread over fewer than ten atoms.", "run_times": ["r²SCAN and HSE06 on the channel's crystal in our DFT code (4 atoms): 11 s on 16 vCPUs (Intel Xeon).", "melt, quench and vibrations of the glass with PET-MAD, 6 runs (115 atoms): 1,049 to 3,280 s each on 4 vCPUs (AMD EPYC, Intel Xeon).", "r²SCAN relaxation of the glass in our DFT code, 6 runs (115 atoms): 118 to 645 s each on 16 vCPUs (AMD EPYC, Intel Xeon).", "levels of the glass in our DFT code, once with HSE06 and twice with dielectric-dependent PBE0, 6 runs (115 atoms): 189 to 731 s each on 16 vCPUs (AMD EPYC, Intel Xeon).", "melt and quench of the insulator on the channel with PET-MAD, 10 runs (297 atoms): 646 to 1,842 s each on 16 vCPUs (AMD EPYC, Intel Xeon).", "r²SCAN relaxation of the stack in our DFT code, 10 runs (387 atoms): 262 to 684 s each on 16 vCPUs (AMD EPYC, Intel Xeon)."]}